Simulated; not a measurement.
{"formula": "MgCd2S3", "space_group": "Cmc2_1", "property": "electronic permittivity and Born charges", "method": {"name": "HSE06 perturbation theory, with the ions held, on the structure from r²SCAN", "program": "dft", "known_error": "In our tests of HSE06 on 19 crystals without moments, the electronic permittivity was typically 2% from the measured one, and at worst 35% too low."}, "notes": ["Those differ slightly, which adds to the error of any difference between the runs, and can by itself fail a check.", "The indices and the reflectance, at normal incidence, hold well below the gap and above the vibrations, and the polarisability is by Clausius and Mossotti's relation. A single permittivity is a mean over directions, and the single index and the reflectance follow from the mean electronic permittivity. The principal indices are listed lowest first, and the birefringence is their spread.", "Tensors have x along a and y in the plane of a and b, and a Born tensor is that of the atom at its site's listed position, with a row for each direction of the field. An element's sites are numbered in the structure's order.", "The structure's stability wasn't tested in HSE06.", "The remaining notes are on the crystal's structure and ground state.", "The gap in r²SCAN is typically 20 to 30% too narrow, by our tests."], "caution": "Some of these results are doubtful; see the notes after them.", "values": {"electronic_permittivity": 4.58, "refractive_index": 2.14, "principal_refractive_indices": [2.133, 2.135, 2.149], "birefringence": 0.016, "reflectance_below_the_gap": 0.132, "electronic_polarisability_Å3_per_formula_unit": 19.0, "electronic_permittivity_tensor": [[4.55, 0, 0], [0, 4.56, 0], [0, 0, 4.62]], "born_charges_e": [{"site": "Mg", "mean": 1.94, "tensor": [[1.93, 0, 0], [0, 1.94, 0.11], [0, -0.13, 1.94]]}, {"site": "Cd", "mean": 2.14, "tensor": [[2.11, 0.13, 0.09], [-0.12, 2.1, 0.05], [-0.11, -0.06, 2.2]]}, {"site": "S1", "mean": -2.06, "tensor": [[-2.09, 0, 0], [0, -2.04, -0.05], [0, -0.01, -2.05]]}, {"site": "S2", "mean": -2.07, "tensor": [[-2.02, -0.01, -0.03], [0.06, -2.05, -0.02], [-0.01, -0.01, -2.15]]}]}, "structure": {"cell": {"a": 12.341, "b": 7.125, "c": 6.669}, "sites": [["Mg", "4a", 0, 0.1645, 0], ["Cd", "8b", 0.1652, 0.3313, 0.4989], ["S", "4a", 0, 0.1559, 0.3675], ["S", "8b", 0.1617, 0.3289, 0.8817]], "relaxed_in": "r²SCAN", "starting_structure": "a calculated one from the Alexandria database"}, "ground_state": {"method": "r²SCAN", "program": "dft", "energy_above_hull_meV_per_atom": 8, "magnetic_order": "none"}, "notes_on_the_results": {"notes": ["The field's k-mesh was a little too coarse. So HSE06's response is corrected by two thirds of the change that r²SCAN shows from that mesh to a converged one, since HSE06's electronic permittivity changed by about that share in our tests. Uncorrected, the mean electronic permittivity is 4.50."]}, "run_times": {"this_property": ["HSE06 single point (12 atoms, 16 k-points): 19 s on 16 vCPUs (AMD EPYC).", "HSE06 DFPT permittivity and Born charges with their ground state (12 atoms, 16 k-points): 11 min on 16 vCPUs (AMD EPYC).", "r²SCAN DFPT permittivity and Born charges with their ground state (12 atoms, 16 k-points): 2.6 min on 4 vCPUs (AMD EPYC).", "r²SCAN DFPT permittivity and Born charges with their ground state (12 atoms, 72 k-points, further k-points of its own for the field's response): 21 s on 16 vCPUs (AMD EPYC).", "Together these used 3.2 vCPU-hours."]}}